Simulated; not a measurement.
{"formula": "Mo2Ni3Ir4", "space_group": "C2/m", "property": "relaxed structure and formation energy", "method": {"name": "r²SCAN", "program": "dft", "known_error": "On magnetic metals in our tests, it missed measured formation enthalpies by 0.08 eV per atom and volumes by 2% on average. Its competing phases and elements may have used any of our builds. Put on one zero, their energies agreed within 0.13 meV per atom in nine of ten, but about one magnetic run in fifty ended in another state."}, "notes": ["A learned potential took the relaxation's first steps, and DFT finished it. No distortion of lower symmetry was looked for, except any that an order of spins or orbitals brings, so the crystal may be unstable against one.", "The values with spin–orbit coupling rest on a further run, with no atom moved and the spins started along c. All the others leave it out.", "The hull is built from a list of measured and predicted phases of these elements, in the same method. Most of those were relaxed by a learned potential and then loosely by DFT, which in a few left the potential's cell as it was.", "In our tests the cohesive energies of 22 transition metals missed by 0.4 eV per atom on average, and a compound carries its elements' errors in proportion.", "The states at the Fermi level are averaged over about 0.1 eV.", "A label such as Ni1 counts that element's sites, in the structure's order.", "The formation energy is relative to bcc Mo, ferromagnetic fcc Ni and fcc Ir.", "Our list of phases has no other structure of this formula, so none was compared."], "caution": "Some of these results are doubtful; see the notes after them.", "values": {"formation_energy_eV_per_atom": -0.174, "energy_above_hull_meV_per_atom": 67, "cohesive_energy_eV_per_atom": 6.14, "band_gap_eV": 0.0, "states_at_fermi_level_per_eV_per_atom": 0.97, "unenhanced_sommerfeld_coefficient_mJ_per_K2_per_mol_of_atoms": 2.29, "density_g_per_cm3": 15.78, "volume_Å3_per_atom": 13.29, "magnetic_order": "ferromagnetic", "kind_of_order_is_decided_in_this_method": false, "net_moment_μB_per_formula_unit": 0.47, "formation_energy_with_spin_orbit_eV_per_atom": -0.18, "band_gap_with_spin_orbit_eV": 0.0, "dimensions_of_bonding": 3, "is_polar": false, "nearest_neighbours_Å": {"Ir–Ir": 2.57, "Mo–Ni": 2.59, "Ni–Ir": 2.62}, "neighbours": {"Mo": "5 Ni (1 at 2.59, 2 at 2.66 and 2 at 2.69 Å) and 7 Ir at 2.64 to 2.70 Å [cuboctahedron]", "Ni1": "8 Ir (4 at 2.63, 2 at 2.66 and 2 at 2.72 Å) and 4 Mo at 2.69 Å [cuboctahedron]", "Ni2": "3 Mo (1 at 2.59 and 2 at 2.66 Å), 6 Ir at 2.62 to 2.68 Å and 3 Ni (2 at 2.62 and 1 at 2.70 Å) [cuboctahedron]", "Ir1": "3 Ir (1 at 2.57 and 2 at 2.69 Å), 6 Ni at 2.62 to 2.68 Å and 3 Mo (2 at 2.65 and 1 at 2.70 Å) [cuboctahedron]", "Ir2": "4 Ni (2 at 2.63, 1 at 2.66 and 1 at 2.72 Å), 4 Mo (1 at 2.64, 1 at 2.65 and 2 at 2.68 Å) and 4 Ir (2 at 2.69 and 2 at 2.71 Å) [cuboctahedron]"}, "shortest_distances_of_other_pairs_Å": {"Mo–Mo": 3.78}, "lowest_mixture_of_other_formulas": [{"formula": "MoIr2", "space_group": "Pnma", "share_of_atoms": 0.667, "formation_energy_eV_per_atom": -0.361, "structure_is_from": "Alexandria"}, {"formula": "Ni", "share_of_atoms": 0.333}], "energy_above_that_mixture_meV_per_atom": 67}, "structure": {"cell": {"a": 8.41, "b": 3.779, "c": 7.893, "beta": 107.45}, "sites": [["Mo", "4i", 0.3305, 0, 0.7747], ["Ni", "2a", 0, 0, 0], ["Ni", "4i", 0.3316, 0, 0.4466], ["Ir", "4i", 0.0054, 0, 0.3388], ["Ir", "4i", 0.3393, 0, 0.1123]], "relaxed_in": "r²SCAN", "before_relaxation": {"source": "a calculated one from the Alexandria database", "space_group": "C2/m", "cell": {"a": 8.5, "b": 3.807, "c": 7.967, "beta": 107.64}, "sites": [["Mo", "4i", 0.3306, 0, 0.775], ["Ni", "2a", 0, 0, 0], ["Ni", "4i", 0.331, 0, 0.4458], ["Ir", "4i", 0.0048, 0, 0.3385], ["Ir", "4i", 0.3389, 0, 0.1124]]}}, "notes_on_the_results": {"notes": ["Its moments are too faint for the states to be ranked, so the kind of order isn't decided.", "DFT often gives a metal weak moments that the real one lacks, so this one's may not be real.", "Its states at the Fermi level have no value with spin–orbit coupling, since the ground state and the further runs with it and without it don't all have the same net moment, which may or may not be the coupling's doing.", "The moments vanish in a run with spin–orbit coupling, so the magnetic order that is given may exist only without it."]}, "run_times": {"relaxation_and_ground_state": ["The learned potential PET-OMat, first guess at the structure, which DFT may not use (9 atoms): 6 s on 4 vCPUs (AMD EPYC).", "r²SCAN single point, 2 runs (9 atoms): 12 s (72 k-points, spin-polarised) and 13 s (288 k-points, light settings) on 4 vCPUs (AMD EPYC).", "r²SCAN single point, 11 runs (9 atoms, spin-polarised): from 9 s (288 k-points, light settings) to 25 s (768 k-points) on 16 vCPUs (AMD EPYC), summing to 2.6 min.", "r²SCAN relaxation, 2 runs (9 atoms, 320 k-points, spin-polarised, 5 steps): 27 to 37 s each on 16 vCPUs (AMD EPYC).", "r²SCAN single point with band energies (9 atoms, 768 k-points, bands at 514 k-points, spin-polarised): 47 s on 16 vCPUs (AMD EPYC).", "r²SCAN single point with density of states (9 atoms, 192 k-points, 1,536-point k-mesh for the density of states, spin-polarised): 13 s on 16 vCPUs (AMD EPYC).", "r²SCAN+SOC single point with density of states, 2 runs (9 atoms, 192 k-points, 1,536-point k-mesh for the density of states): 68 to 87 s each on 16 vCPUs (AMD EPYC).", "r²SCAN+SOC single point with density of states (9 atoms, 192 k-points, 1,536-point k-mesh for the density of states): 6.8 min on 32 vCPUs (AMD EPYC).", "Together these used 5.6 vCPU-hours."]}}